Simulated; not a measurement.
{"formula": "Ca(SCN)2", "space_group": "C2/c", "property": "effective masses", "method": {"name": "r²SCAN without spin–orbit coupling or phonons, as the bare bands' conductivity masses, averaged over each edge's carriers at 300 K", "program": "The DFT code and BoltzTraP2 26.3.1", "known_error": "In our tests against HSE06 with spin–orbit coupling, r²SCAN's mean masses were 8% off for the electrons of 12 semiconductors and 13% off for the holes of nine, which were mostly too light."}, "notes": ["A carrier's mass is the harmonic mean over directions.", "The distance to the next band is the least at one k-point, among the states within 0.1 eV of the edge.", "Coordinates of k are in the reciprocal axes of the conventional cell.", "The remaining notes are on the crystal's structure and ground state.", "The gap in r²SCAN is typically 20 to 30% too narrow, by our tests."], "values": {"electron_mass_mₑ": 1.9, "electron_masses_by_direction_mₑ": {"along b": 0.84, "at 18° from a": 4.0, "at 18° from the normal to the ab plane": 7.7}, "electron_density_of_states_mass_mₑ": 6.7, "effective_density_of_conduction_states_at_300_K_per_cm3": 4.3e+20, "conduction_bottom_at": "near k = (0.02, 0.47, 0.02)", "distance_to_the_next_conduction_band_eV": 0.26, "hole_mass_mₑ": 1.4, "hole_masses_by_direction_mₑ": {"at 38° from a": 0.77, "along b": 1.3, "at 38° from the normal to the ab plane": 13}, "hole_density_of_states_mass_mₑ": 3.4, "effective_density_of_valence_states_at_300_K_per_cm3": 1.6e+20, "valence_top_at": "near k = (0.57, 0, 0.42)", "distance_to_the_next_valence_band_eV": 0.14}, "structure": {"cell": {"a": 9.754, "b": 6.404, "c": 7.761, "beta": 90.29}, "sites": [["Ca", "4e", 0, 0.0883, 0.25], ["C", "8f", 0.1162, 0.3599, 0.8979], ["N", "8f", 0.0566, 0.2128, 0.95], ["S", "8f", 0.2006, 0.4426, 0.3233]], "relaxed_in": "r²SCAN", "starting_structure": "a measured one from the Crystallography Open Database"}, "ground_state": {"method": "r²SCAN", "program": "dft", "energy_above_hull_meV_per_atom": 193, "magnetic_order": "none"}, "run_times": {"this_property": ["r²SCAN single point with band energies, 5 runs (14 atoms, 48 k-points): from 8 s (bands at 72 k-points) to 10 s (bands at 263 k-points) on 16 vCPUs (AMD EPYC), summing to 44 s.", "r²SCAN single point with band energies (14 atoms, 48 k-points, bands at 2 k-points): 7 s on 4 vCPUs (AMD EPYC).", "BoltzTraP2, band interpolation and Boltzmann transport (14 atoms, 7 bands, 591 irreducible k-points): 10 s on 4 vCPUs (AMD EPYC).", "Together these used 13 vCPU-minutes."]}}